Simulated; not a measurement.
{"formula": "Ag5Al2", "space_group": "C2/c", "property": "electric field gradients and quadrupole couplings", "method": {"name": "r²SCAN", "program": "dft", "known_error": "In our tests on 74 crystals, 83 quadrupole couplings of various elements lay typically 10% from the measured ones, and within 25% four times in five, though small ones can be far off."}, "notes": ["The gradients are for atoms at rest. Vzz is the tensor's principal value of largest size. A coupling is the size of eQVzz/h, for the isotope's tabulated quadrupole moment Q (Stone, IAEA, INDC(NDS)-0833, 2021). A site's number counts its element's sites in the structure's order."], "caution": "Some of these results are doubtful; see the notes after them.", "structure": {"cell": {"a": 12.756, "b": 4.936, "c": 7.411, "beta": 94.87}, "sites": [["Ag", "4e", 0, 0.1834, 0.25], ["Ag", "8f", 0.135, 0.1782, 0.9606], ["Ag", "8f", 0.2164, 0.3309, 0.3219], ["Al", "8f", 0.075, 0.3269, 0.6062]], "relaxed_in": "r²SCAN", "starting_structure": "a calculated one from the Alexandria database"}, "values": {"sites": {"Ag1": {"Vzz_1e21_V_per_m2": -1.79, "asymmetry": 0.86}, "Ag2": {"Vzz_1e21_V_per_m2": null}, "Ag3": {"Vzz_1e21_V_per_m2": null}, "Al": {"Vzz_1e21_V_per_m2": -0.36, "asymmetry": 0.37, "Vzz_axis": "at 44° to its shortest bond (to Ag)", "isotope": "27Al", "quadrupole_coupling_size_MHz": 1.29, "highest_NQR_line_MHz": 0.378}}}, "ground_state": {"method": "r²SCAN", "program": "dft", "energy_above_hull_meV_per_atom": 19, "magnetic_order": "none"}, "notes_on_the_results": {"notes": ["In 10²¹ V/m², Vzz comes out as −1.15 (asymmetry 0.52) at Ag2 and −0.76 (asymmetry 0.82) at Ag3. That isn't given as a value, since it changes much with the k-points.", "At Al, a coarser mesh of k-points changes the gradient by 18%.", "By Löwdin's projections, Al's p orbital along the axis of Vzz holds 0.91 electrons, and the two across it 0.89 each on average. These counts move charge from anions to cations, so they compare only between sites with like neighbours, and to about 0.03 electron. In our tests an imbalance of under 0.2 electron followed the gradient poorly.", "At Ag1, a coarser mesh of k-points may change the gradient by up to a quarter, or by 0.04 × 10²¹ V/m² where it is small.", "Where the asymmetry is near 1, Vzz's sign and axis say little."]}, "run_times": {"this_property": ["r²SCAN single point with electric field gradients, 2 runs (14 atoms): 14 s (400 k-points) and 37 s (900 k-points) on 16 vCPUs.", "r²SCAN single point (14 atoms, 400 k-points): 22 s on 16 vCPUs (AMD EPYC).", "Together these used 19 vCPU-minutes."]}}